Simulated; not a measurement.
{"formula": "SrMg3Ir", "space_group": "P4/nmm", "property": "optical response and colour of a metal", "method": {"name": "r²SCAN", "program": "dft", "known_error": "In our tests on 21 metals, its reflectance near 633 nm missed the measured one by 4 percentage points in the median, but by 19 to 28 in copper, TiN and AuAl₂, and in an earlier test by 38 in VN."}, "notes": ["The spectrum is that of independent particles, without local fields or spin–orbit coupling. The free electrons' damping isn't calculated, but taken as 0.1 eV. The transitions between bands are smeared by 0.1 eV, and their lifetimes, which would smooth peaks and dips, are left out.", "A reflectance is a flat surface's at normal incidence, and the colour is that of its mirror reflection in daylight. They and ε are means over polarisations. The film is free-standing and has that mean ε, and the sunlight is AM1.5G. The sphere is far smaller than the wavelength, and a value for a range is a mean over photon energy.", "The lowest plasmon is taken as the first energy at which ε₁ rises through zero with an ε₂ under 2, or under 5 if that zero is sharp. The strongest peak of energy loss can lie far higher. Over 8 eV ε₁ often grazes zero, so the plasmon can be many eV wide, and another zero could have counted. Its energy hasn't been tested against measurement."], "caution": "The crystal's structure or ground state is in some doubt; see the notes after the results.", "structure": {"origin_choice": 2, "cell": {"a": 7.123, "c": 5.082}, "sites": [["Sr", "2a", 0.75, 0.25, 0], ["Mg", "2c", 0.25, 0.25, 0.0538], ["Mg", "4e", 0, 0, 0.5], ["Ir", "2c", 0.25, 0.25, 0.5551]], "relaxed_in": "r²SCAN", "starting_structure": "a calculated one from the Open Quantum Materials Database"}, "values": {"unscreened_plasma_energy_of_free_electrons_eV": 4.44, "least_unscreened_plasma_energy_over_polarisations_eV": 4.25, "polarisation_of_plasmon_and_onset": "none, as they are those of the mean ε", "lowest_plasmon_eV": 9.46, "interband_onset_eV": null, "reflectance_percent": {"450 nm": 47, "550 nm": 44, "633 nm": 40, "650 nm": 38}, "permittivity_at_633_nm": {"ε1": 7.7, "ε2": 12}, "interband_ε2": {"0.5 eV": 8.1, "0.75 eV": 8.8, "1 eV": 7.7, "1.25 eV": 5.6, "1.5 eV": 5.1, "2 eV": 13, "3 eV": 12, "5 eV": 3.9}, "colour_CIELAB": {"L*": 72, "a*": -1, "b*": -3, "C*": 3}, "sunlight_absorbed_by_an_opaque_piece_percent": 51, "daylight_through_a_10_nm_film_percent": 32, "width_of_hyperbolic_range_eV": 0.0, "absorption_of_a_small_sphere_in_water_um2_per_um3": {"400 to 700 nm": 17, "700 to 1350 nm": 14}, "mean_interband_ε2_from_800_to_2500_nm": 7.1}, "ground_state": {"method": "r²SCAN", "program": "dft", "energy_above_hull_meV_per_atom": 39, "magnetic_order": "none"}, "notes_on_the_results": {"notes": ["The free electrons' plasma energy is 4.44 eV (4.5 across c and 4.2 along c). The mean ε₁ first rises through zero at 1.44 eV, but with an ε₂ of 5.8 that is too damped to count as a plasmon. The lowest zero that is sharp, or has little loss, is the plasmon at 9.46 eV.", "Up to 8 eV, the mean ε₂ of the transitions between bands has a local peak of 14 at 2.2 eV. It is already over 1 at 0.3 eV, the lowest energy that is looked at, so no onset is given. A clear window, in which it stays under 1 just above the plasmon, is looked for only where the plasmon lies under 5 eV.", "At 633 nm, depending on the polarisation, it reflects 39% across c and 42% along c, a contrast of 4 points by the unrounded values.", "Between 0.5 and 5 eV, a small sphere of it in water absorbs with its most prominent peak at 1.34 eV, where its cross-section for each volume is 22 μm² per μm³ and ε is −2.7 + 6.3i for the polarisation that absorbs most. By 5 eV that cross-section has risen further, to 91. The sphere's plasmon needs ε₁ near −3.5 and a small ε₂.", "From 2.38 eV to 2.58 eV, ε₁ is negative for one polarisation and positive for another, and that is the widest of several such stretches. But to count as hyperbolic it has to be larger in size than ε₂ in both, and no such range is 0.05 eV wide. Within that stretch it comes nearest at 2.48 eV, where ε is 2.0 + 12i across c and −0.92 + 13i along c.", "The remaining notes are on the crystal's structure and ground state.", "The crystal's relaxation moved far from the starting structure."]}, "run_times": {"this_property": ["r²SCAN single point with independent-particle optics (10 atoms, 216 k-points, 150 bands, k·p interpolation between the k-points): 53 s on 4 vCPUs (AMD EPYC)."]}}